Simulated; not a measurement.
{"formula": "CdGaON", "space_group": "Pca2_1", "property": "infrared spectrum", "method": {"name": "r²SCAN, from the harmonic vibrations at Γ and the Born charges", "program": "dft", "known_error": "In our tests of r²SCAN on 200 measured infrared and Raman lines of 41 crystals, half of the frequencies were within 1.6% and nine in ten within 7%, soft ones worst, but no intensity was compared with a measurement."}, "notes": ["By symmetry, the optical modes are 12A2, seen in Raman spectra alone; and 11A1 + 11B1 + 11B2, seen in both Raman and infrared spectra.", "Only a few kinds of bond are examined in naming a mode's motion, so it may also stretch others.", "The lines are at their harmonic, transverse frequencies. Stability away from Γ wasn't calculated. Intensities are areas, averaged over directions and for a mole of the formula as it's written. A relative one has the largest as 100, and is null where symmetry forbids the line. Brackets give the direction of the field that is absorbed. Only the main shares of the kinetic energy are given.", "The remaining notes are on the crystal's structure and ground state.", "The gap of an oxide of Zn, Cd, In or tetravalent Sn in r²SCAN is often half the real one."], "values": {"infrared_active_lines": 33, "strongest_line_cm-1": 472, "its_intensity_km_per_mol": 721, "total_intensity_km_per_mol": 2914, "highest_polar_longitudinal_frequency_cm-1": 704, "lines": [{"frequency_cm-1": 73, "symmetry": "B1 (∥ a)", "relative_intensity": 0, "raman_active": true, "kinetic_energy": "Cd 72%, Ga 18%"}, {"frequency_cm-1": 82, "symmetry": "A1 (∥ c)", "relative_intensity": 0, "raman_active": true, "kinetic_energy": "Cd 82%"}, {"frequency_cm-1": 84, "symmetry": "A2", "relative_intensity": null, "raman_active": true, "kinetic_energy": "Cd 83%"}, {"frequency_cm-1": 92, "symmetry": "B2 (∥ b)", "relative_intensity": 0, "raman_active": true, "kinetic_energy": "Cd 93%"}, {"frequency_cm-1": 100, "symmetry": "A2", "relative_intensity": null, "raman_active": true, "kinetic_energy": "Cd 89%"}, {"frequency_cm-1": 105, "symmetry": "A1 (∥ c)", "relative_intensity": 1, "raman_active": true, "kinetic_energy": "Cd 60%, Ga 33%"}, {"frequency_cm-1": 111, "symmetry": "A2", "relative_intensity": null, "raman_active": true, "kinetic_energy": "Cd 80%, Ga 16%"}, {"frequency_cm-1": 127, "symmetry": "B1 (∥ a)", "relative_intensity": 0, "raman_active": true, "kinetic_energy": "Cd 79%, Ga 17%"}, {"frequency_cm-1": 128, "symmetry": "B2 (∥ b)", "relative_intensity": 0, "raman_active": true, "kinetic_energy": "Cd 93%"}, {"frequency_cm-1": 132, "symmetry": "A1 (∥ c)", "relative_intensity": 1, "raman_active": true, "kinetic_energy": "Cd 63%, Ga 29%"}, {"frequency_cm-1": 135, "symmetry": "B1 (∥ a)", "relative_intensity": 0, "raman_active": true, "kinetic_energy": "Cd 54%, Ga 40%"}, {"frequency_cm-1": 183, "symmetry": "A1 (∥ c)", "relative_intensity": 0, "raman_active": true, "kinetic_energy": "Ga 73%, Cd 18%"}, {"frequency_cm-1": 197, "symmetry": "B2 (∥ b)", "relative_intensity": 1, "raman_active": true, "kinetic_energy": "Ga 61%, Cd 29%"}, {"frequency_cm-1": 204, "symmetry": "A2", "relative_intensity": null, "raman_active": true, "kinetic_energy": "Ga 85%"}, {"frequency_cm-1": 213, "symmetry": "B2 (∥ b)", "relative_intensity": 0, "raman_active": true, "kinetic_energy": "Ga 76%, Cd 17%"}, {"frequency_cm-1": 221, "symmetry": "A2", "relative_intensity": null, "raman_active": true, "kinetic_energy": "Ga 71%, Cd 23%"}, {"frequency_cm-1": 223, "symmetry": "B1 (∥ a)", "relative_intensity": 0, "raman_active": true, "kinetic_energy": "Ga 69%, Cd 26%"}, {"frequency_cm-1": 229, "symmetry": "A1 (∥ c)", "relative_intensity": 0, "raman_active": true, "kinetic_energy": "Ga 83%"}, {"frequency_cm-1": 276, "symmetry": "A2", "relative_intensity": null, "raman_active": true, "kinetic_energy": "Ga 86%"}, {"frequency_cm-1": 284, "symmetry": "B2 (∥ b)", "relative_intensity": 0, "raman_active": true, "kinetic_energy": "Ga 89%"}, {"frequency_cm-1": 297, "symmetry": "A1 (∥ c)", "relative_intensity": 52, "raman_active": true, "kinetic_energy": "O 89%"}, {"frequency_cm-1": 306, "symmetry": "B1 (∥ a)", "relative_intensity": 0, "raman_active": true, "kinetic_energy": "Ga 90%"}, {"frequency_cm-1": 322, "symmetry": "A2", "relative_intensity": null, "raman_active": true, "kinetic_energy": "O 91%"}, {"frequency_cm-1": 327, "symmetry": "B2 (∥ b)", "relative_intensity": 0, "raman_active": true, "kinetic_energy": "O 92%"}, {"frequency_cm-1": 349, "symmetry": "B1 (∥ a)", "relative_intensity": 34, "raman_active": true, "kinetic_energy": "O 92%"}, {"frequency_cm-1": 373, "symmetry": "A1 (∥ c)", "relative_intensity": 3, "raman_active": true, "kinetic_energy": "O 90%"}, {"frequency_cm-1": 373, "symmetry": "B1 (∥ a)", "relative_intensity": 20, "raman_active": true, "kinetic_energy": "O 92%"}, {"frequency_cm-1": 399, "symmetry": "A2", "relative_intensity": null, "raman_active": true, "kinetic_energy": "O 93%"}, {"frequency_cm-1": 418, "symmetry": "B2 (∥ b)", "relative_intensity": 26, "raman_active": true, "kinetic_energy": "O 90%"}, {"frequency_cm-1": 472, "symmetry": "B2 (∥ b)", "relative_intensity": 100, "raman_active": true, "kinetic_energy": "O 61%, N 23%, Ga 16%", "motion": "stretches Ga–O"}, {"frequency_cm-1": 478, "symmetry": "B1 (∥ a)", "relative_intensity": 20, "raman_active": true, "kinetic_energy": "N 53%, O 33%"}, {"frequency_cm-1": 482, "symmetry": "A2", "relative_intensity": null, "raman_active": true, "kinetic_energy": "N 51%, O 38%"}, {"frequency_cm-1": 491, "symmetry": "A1 (∥ c)", "relative_intensity": 16, "raman_active": true, "kinetic_energy": "N 80%"}, {"frequency_cm-1": 539, "symmetry": "A2", "relative_intensity": null, "raman_active": true, "kinetic_energy": "O 53%, N 43%"}, {"frequency_cm-1": 549, "symmetry": "B1 (∥ a)", "relative_intensity": 0, "raman_active": true, "kinetic_energy": "O 58%, N 40%", "motion": "stretches Ga–O"}, {"frequency_cm-1": 564, "symmetry": "B2 (∥ b)", "relative_intensity": 0, "raman_active": true, "kinetic_energy": "N 74%, O 23%"}, {"frequency_cm-1": 570, "symmetry": "A1 (∥ c)", "relative_intensity": 0, "raman_active": true, "kinetic_energy": "O 79%", "motion": "stretches Ga–O"}, {"frequency_cm-1": 602, "symmetry": "A1 (∥ c)", "relative_intensity": 65, "raman_active": true, "kinetic_energy": "N 86%", "motion": "stretches Ga–N"}, {"frequency_cm-1": 605, "symmetry": "B1 (∥ a)", "relative_intensity": 56, "raman_active": true, "kinetic_energy": "N 86%", "motion": "stretches Ga–N"}, {"frequency_cm-1": 643, "symmetry": "A1 (∥ c)", "relative_intensity": 0, "raman_active": true, "kinetic_energy": "N 91%", "motion": "stretches Ga–N"}, {"frequency_cm-1": 649, "symmetry": "B2 (∥ b)", "relative_intensity": 2, "raman_active": true, "kinetic_energy": "N 85%", "motion": "stretches Ga–N"}, {"frequency_cm-1": 658, "symmetry": "A2", "relative_intensity": null, "raman_active": true, "kinetic_energy": "N 93%", "motion": "stretches Ga–N"}, {"frequency_cm-1": 680, "symmetry": "A2", "relative_intensity": null, "raman_active": true, "kinetic_energy": "N 93%", "motion": "stretches Ga–N"}, {"frequency_cm-1": 698, "symmetry": "B2 (∥ b)", "relative_intensity": 2, "raman_active": true, "kinetic_energy": "N 94%", "motion": "stretches Ga–N"}, {"frequency_cm-1": 700, "symmetry": "B1 (∥ a)", "relative_intensity": 1, "raman_active": true, "kinetic_energy": "N 98%", "motion": "stretches Ga–N"}]}, "structure": {"cell": {"a": 5.803, "b": 6.92, "c": 5.347}, "sites": [["Cd", "4a", 0.0711, 0.1448, 0], ["Ga", "4a", 0.0909, 0.6051, 0.0097], ["O", "4a", 0.0479, 0.1516, 0.4268], ["N", "4a", 0.1042, 0.5937, 0.3694]], "relaxed_in": "r²SCAN", "starting_structure": "a calculated one from the Open Quantum Materials Database"}, "ground_state": {"method": "r²SCAN", "program": "dft", "energy_above_hull_meV_per_atom": 51, "magnetic_order": "none"}, "notes_on_the_results": {"notes": ["The Born charges, as means over directions and each element's atoms, are 2.30 for Cd, 2.68 for Ga, −2.46 for O and −2.51 for N."]}, "run_times": {"this_property": ["r²SCAN DFPT Γ-point phonons, permittivity and Born charges with their ground state (16 atoms, 120 k-points, 1,188-point k-mesh for the density and further k-points of its own for the field's response): 8.2 min on 16 vCPUs (AMD EPYC)."]}}